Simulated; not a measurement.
{"formula": "Ti6CrBi2", "space_group": "P-62m", "property": "magnetic ordering temperature, exchange couplings and magnons", "method": {"name": "r²SCAN linear response, with a classical Monte Carlo", "program": "The DFT code and UppASD 6.0.2"}, "notes": ["The spins are turned slightly, with all the electrons free to relax, and the energy is mapped on E = −Σ J e·e over pairs of unit vectors, so a positive J favours parallel spins.", "The response is on a k-mesh of 245 points, with 192 empty bands and a smearing of 0.1 eV.", "The model leaves out anisotropy, which can hold a collinear order against a small gain.", "The Curie–Weiss temperature is much rougher than an ordering temperature, and can have the wrong sign where couplings compete.", "A coupling's neighbours are the number of such pairs that an atom of its first site has, on average.", "An element's sites are numbered as they come in the structure.", "The values leave out spin–orbit coupling.", "The remaining notes are on the crystal's structure and ground state.", "r²SCAN puts the magnetic metals Cr, Fe and Co too low in energy beside many of their compounds, so one that has been made can seem unstable, most of all where that element is among its competing phases.", "A non-collinear magnetic order, of which none was calculated, may be lower.", "r²SCAN can give a metal moments that are too large, or that the real one lacks, and can choose the wrong order."], "caution": "Some of these results are doubtful; see the notes after them.", "values": {"neel_temperature_K": null, "mean_field_temperature_K": null, "curie_weiss_temperature_K": 108, "model_keeps_the_order": false, "magnon_bandwidth_meV": null, "mean_spins_with_what_they_induce_μB": {"Cr": 1.34}, "chief_couplings": [{"pair": "Cr–Cr", "distance_Å": 3.48, "neighbours": 2, "spins": "opposed", "J_meV": -9.3}, {"pair": "Cr–Cr", "distance_Å": 6.96, "neighbours": 2, "spins": "parallel", "J_meV": 8.2}, {"pair": "Cr–Cr", "distance_Å": 7.49, "neighbours": 4, "spins": "opposed", "J_meV": -3.5}, {"pair": "Cr–Cr", "distance_Å": 7.49, "neighbours": 2, "spins": "parallel", "J_meV": -1.6}, {"pair": "Cr–Cr", "distance_Å": 8.26, "neighbours": 12, "spins": "33% opposed", "J_meV": 4.3}, {"pair": "Cr–Cr", "distance_Å": 10.23, "neighbours": 8, "spins": "opposed", "J_meV": -0.29}, {"pair": "Cr–Cr", "distance_Å": 10.23, "neighbours": 4, "spins": "parallel", "J_meV": -0.1}, {"pair": "Cr–Cr", "distance_Å": 12.98, "neighbours": 6, "spins": "67% opposed", "J_meV": 0.6}]}, "structure": {"cell": {"a": 7.493, "c": 3.481}, "sites": [["Ti", "3f", 0.3684, 0, 0], ["Ti", "3g", 0.7605, 0, 0.5], ["Cr", "1a", 0, 0, 0], ["Bi", "2d", "1/3", "2/3", 0.5]], "relaxed_in": "r²SCAN", "starting_structure": "a calculated one from the Open Quantum Materials Database"}, "ground_state": {"method": "r²SCAN", "program": "dft", "energy_above_hull_meV_per_atom": 77, "magnetic_order": "antiferromagnetic"}, "notes_on_the_results": {"notes": ["With all its spins parallel, the crystal lies 56 meV per spin above this order in r²SCAN, which is far more than in the model. So its spins don't follow the model, and none of these values can be relied on.", "In this calculation it is a metal. The moment on Ti1 (0.76 μB) counts as induced, and not as a spin.", "All of one atom's couplings add up to: Cr +65.1 meV. In such a sum each counts as positive where it favours this order. The model fades them out between 7 and 14 Å, and each sum is of the faded ones, though the chief couplings are given whole. Pairs that the crystal's symmetry relates have different couplings in this order, which no Heisenberg model on a rigid lattice would give. One cause may be that the order strains the cell, so that the pairs' lengths differ from those listed by up to 0.03 Å. The couplings are therefore averaged, and then add up to: Cr +56.9 meV. In the model, parallel spins lie 14 meV per spin above this order, with the structure held.", "Cooled in UppASD, the model ends in a spiral or canted state, 5.6 meV per spin below this order. That gain is 16.6% of the cooled state's energy. In that state the Cr–Cr pairs at 8.26 Å that are opposed in this order have a mean cosine of +0.50, and the Cr–Cr pairs at 8.26 Å that are parallel in this order have a mean cosine of +0.50. That is for the averaged couplings. With those that were calculated, a small turn lowers this order's energy.", "In a classical Monte Carlo (UppASD) the cooled state orders at 187 K, against 264 K in mean field. Since that state isn't the collinear order that was calculated, neither of its temperatures is given as a value. Couplings from small turns may not hold so far from the calculated order, so they suggest only that turning some spins would lower it.", "The remaining notes are on the crystal's structure and ground state.", "In its magnetic order, a distortion strains the crystal by up to 0.4% and shifts atoms by up to 0.03 Å, which is averaged out in the structure that is given."]}, "run_times": {"this_property": ["r²SCAN single point (18 atoms, 48 k-points, spin-polarised, light settings): 47 s on 4 vCPUs (Intel Xeon).", "r²SCAN single point with exchange couplings (18 atoms, 245 k-points, spin-polarised): 22 min on 16 vCPUs (AMD EPYC).", "UppASD, classical Heisenberg Monte Carlo temperature scan with the model's ground state (2 spins and 68 couplings per cell, supercells of some thousands of spins): 33 s on 16 vCPUs (AMD EPYC).", "Together these used 6.1 vCPU-hours."]}}